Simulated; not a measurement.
{"formula": "K3TaTeSe3", "space_group": "R3m", "property": "refractive index and optical absorption", "method": {"name": "r²SCAN+rVV10 by independent particles, moved to HSE06's gap, without excitons, local fields, phonons or spin–orbit coupling", "program": "dft", "known_error": "In our tests on 54 crystals with direct gaps over 1.2 eV, it missed the refractive index measured below the gap by 3% on average, while Abbe numbers were about a quarter too high, and absorption near the edge was often only half the measured."}, "notes": ["The onsets share the error of HSE06's gap. In our tests on 150 semiconductors to which it gave 1 to 4 eV, HSE06 missed the measured gap by 0.3 eV on average, and was up to about 1 eV too narrow in ionic ones.", "Coordinates of k are in the reciprocal axes of the conventional cell.", "The remaining notes are on the crystal's structure and ground state.", "The gap in r²SCAN+rVV10 is typically 20 to 30% too narrow, by our tests.", "With spin–orbit coupling a gap in r²SCAN+rVV10 is usually too narrow, so it needn't be nearer the real one than the gap without."], "caution": "Some of these results are doubtful; see the notes after them.", "structure": {"cell": {"a": 10.882, "c": 7.75}, "sites": [["K", "9b", 0.1498, 0.8502, 0], ["Ta", "3a", 0, 0, 0.6227], ["Te", "3a", 0, 0, 0.2773], ["Se", "9b", 0.2146, 0.7854, 0.3972]], "relaxed_in": "r²SCAN+rVV10", "starting_structure": "a calculated one from the Open Quantum Materials Database"}, "values": {"refractive_index_at_long_wavelengths": 2.21, "electronic_permittivity": 4.89, "refractive_index_at_589_nm": 2.42, "refractive_index_at_589_nm_by_polarisation": {"across c": 2.4, "along c": 2.44}, "birefringence_at_long_wavelengths": 0.011, "birefringence_at_589_nm": 0.04, "abbe_number": null, "onset_of_direct_absorption_at_1_per_μm_eV": 2.74, "onset_above_band_gap_eV": 0.0, "onset_of_direct_absorption_at_10_per_μm_eV": 2.94, "direct_absorption_at_589_nm_per_μm": 0, "efficiency_of_an_ideal_solar_cell_0.5_μm_thick_by_direct_absorption_percent": 8.1}, "ground_state": {"method": "r²SCAN+rVV10", "program": "dft", "energy_above_hull_meV_per_atom": 3, "magnetic_order": "none"}, "notes_on_the_results": {"notes": ["Every transition is moved up by 0.50 eV, which makes the least direct gap 2.74 eV, as in HSE06. That is also its band gap.", "The transition across r²SCAN+rVV10's least direct gap, at the zone-boundary point k = (0, 1, 0.5), is allowed: its Kane energy 2|p|²/m is 1.38 eV, as a mean over polarisations (1.2 across c and 1.8 along c). Several states lie at each end, and the Kane energy is summed over those at one end.", "Up to 10 eV, the mean ε₂, smoothed by 0.1 eV, has 5 peaks, of which the lowest in energy and the most prominent are 5.0 at 3.5 eV, 6.8 at 4.4 eV, 6.4 at 5.2 eV and 5.8 at 6.8 eV.", "The mean index rises by 0.2444 from 656 to 486 nm, for an Abbe number of 5.8, which doesn't count, since the crystal absorbs at or near those wavelengths.", "Sunlight (AM1.5G) offers 3.6 mA/cm² above the band gap of 2.74 eV, of which a film 500 nm thick on a mirror, with no reflection at its front, absorbs 3.6. With only the radiative loss of a perfect absorber with that gap, a film's efficiency would be 8.1%.", "Spin–orbit coupling, which is left out, narrows the least direct gap by 0.18 eV, and may move the onsets by as much."]}, "run_times": {"this_property": ["HSE06 single point with band energies (8 atoms, 54 k-points, bands at 3 k-points): 43 s on 16 vCPUs (Intel Xeon).", "r²SCAN+rVV10 single point with independent-particle optics (8 atoms, 4×4×4 k-mesh, 103 bands, k·p interpolation between the k-points): 62 s on 4 vCPUs (Intel Xeon).", "r²SCAN+rVV10 single point with independent-particle optics (8 atoms, 4×4×4 k-mesh, 1 k-point for the optics, 22 empty bands): 42 s on 4 vCPUs (Intel Xeon).", "Together these used 18 vCPU-minutes."]}}